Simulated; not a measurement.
{"formula": "Cu3SnBr2F6", "space_group": "C2/m", "property": "orbital make-up of the electronic states", "method": {"name": "r²SCAN+U (U = 3 eV on Cu), with Löwdin's projections of the states", "program": "our DFT code", "known_error": "In our tests on eleven compounds of Cr to Ni, VASP's U, which acts on other orbitals than our DFT code's, gave the d states 1 to 9 points more of the valence edge, in one made the lowest empty state another band's, and moved the d states' centre up by up to 0.4 eV and the anion's p down by up to 0.6 in the five where those were compared, while another choice of orbitals often changes a share by 10 to 60% of itself."}, "notes": ["Our DFT code projects the states on free atoms' orbitals, made orthogonal by Löwdin's method, and our own script averages over energy, so counts and shares are approximate.", "A shell's centre is the mean energy of the middle 80% of its filled states, over all its element's atoms, and its marks are the means around their 10% and 90% points. Its count includes its share of the bonds, so a formally empty shell has one too.", "What a shell has below the lowest energy that is counted, as in the 2s bands of N, O and F, is left out, so its count can be short.", "Energies are from the Fermi level, and states are counted down to −12 eV, or −17 for Sn 5s. A shell may have gaps between its marks, so its centre is a mean and needn't be a level. Weight in a distant band can pull a mark far out, and the centre too.", "The U lowers the filled states of the shell that it acts on and raises the empty ones, so these figures depend on its size.", "Densities of states are of both spins, and are converged to about 5%, except beside narrow peaks and in dips. Those at the Fermi level are averaged over about 0.1 eV, so beside a steep edge they take in its tail.", "The rest of the states lies in shells that aren't named, such as most elements' outer s, or in no orbital, as between the atoms. Most metals' empty p shells aren't projected on, so their neighbours' counts and shares take in part of that weight.", "These states are calculated without spin–orbit coupling, which would split Br 4p and Sn 5p.", "The remaining notes are on the crystal's structure and ground state.", "r²SCAN+U can choose the wrong magnetic order, or give one to a crystal that really has none."], "caution": "The crystal's structure or ground state is in some doubt; see the notes after the results.", "structure": {"cell": {"a": 16.09, "b": 5.545, "c": 5.3, "beta": 101.93}, "sites": [["Cu", "2a", 0, 0, 0], ["Cu", "4f", 0.25, 0.25, 0.5], ["Sn", "2d", 0, 0.5, 0.5], ["Br", "4i", 0.1833, 0, 0.1741], ["F", "4i", 0.3824, 0, 0.5269], ["F", "8j", 0.026, 0.2441, 0.7709]], "relaxed_in": "r²SCAN+U (U = 3 eV on Cu)", "starting_structure": "a calculated one from the Alexandria database"}, "values": {"filled_shells": {"Cu 3d": {"electrons_per_atom": 9.6, "centre_eV": -2.64, "lower_mark_eV": -6.1, "upper_mark_eV": -0.9}, "Sn 5s": {"electrons_per_atom": 0.5, "centre_eV": -9.24, "lower_mark_eV": -9.9, "upper_mark_eV": -4.9}, "Sn 5p": {"electrons_per_atom": 0.6, "centre_eV": -6.65, "lower_mark_eV": -8.3, "upper_mark_eV": -4.4}, "Br 4p": {"electrons_per_atom": 5.5, "centre_eV": -2.77, "lower_mark_eV": -4.6, "upper_mark_eV": -0.8}, "F 2p": {"electrons_per_atom": 5.6, "centre_eV": -5.28, "lower_mark_eV": -7.8, "upper_mark_eV": -4.0}}, "states_at_the_fermi_level_per_eV_per_atom": 0.18, "mean_states_per_eV_per_atom_in_ranges_from_the_fermi_level": {"−1.5 to 0 eV": 0.67, "−0.3 to 0 eV": 0.21, "0 to 0.3 eV": 0.2, "0 to 1.5 eV": 0.055}, "shares_at_the_fermi_level_percent": {"Cu 3d": 70, "Br 4p": 16, "F 2p": 7, "Sn 5s": 2, "the rest": 4}, "states_at_the_fermi_level_per_eV_per_atom_of_its_element": {"Cu 3d": 0.51, "Sn 5s": 0.036, "Sn 5p": 0.004, "Br 4p": 0.18, "F 2p": 0.027}}, "ground_state": {"method": "r²SCAN+U", "program": "our DFT code", "energy_above_hull_meV_per_atom": 77, "magnetic_order": "ferromagnetic", "kind_of_order_is_decided_in_this_method": false}, "notes_on_the_results": {"notes": ["Within 1.5 eV of the Fermi level the density of states, per eV and atom and averaged over about 0.1 eV, is highest (1.83) at the lower end of that range. Within 1.5 eV of the Fermi level it is lowest (0.000) at +1.30 eV.", "The remaining notes are on the crystal's structure and ground state.", "The crystal's relaxation moved far from the starting structure.", "The magnetic order is undecided, since the lowest states are too close to rank with confidence.", "The electrons with a U may settle in several states, and this is the lowest that a search found in this cell.", "The crystal comes out as a metal with its U, which suits insulators: a U favours moments, and an order of charges or orbitals that would open a gap can be missed."]}, "run_times": {"this_property": ["Our DFT code, r²SCAN+U single point with density of states (12 atoms, 7×7×7 k-mesh, 13×13×13 k-mesh for the density of states, spin-polarised): 4.3 min on 16 vCPUs (Intel Xeon)."]}}